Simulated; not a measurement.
{"formula": "Sr8AuP5", "space_group": "I-4", "property": "relaxed structure and formation energy", "method": {"name": "r²SCAN+rVV10", "program": "dft"}, "notes": ["A learned potential took the relaxation's first steps, and DFT finished it. No distortion of lower symmetry was looked for, except any that an order of spins or orbitals brings, so the crystal may be unstable against one.", "The values with spin–orbit coupling rest on a further run, with no atom moved. All the others leave it out.", "The hull is built from a list of measured and predicted phases of these elements, in the same method. Most of those were relaxed by a learned potential and then loosely by DFT, which in a few left the potential's cell as it was.", "In our tests the cohesive energies of 22 transition metals missed by 0.4 eV per atom on average, and a compound carries its elements' errors in proportion.", "A label such as Sr1 counts that element's sites, in the structure's order.", "The formation energy is relative to fcc Sr (ferromagnetic in r²SCAN+rVV10, unlike the real metal; the moments lower that metal by about 8 meV per Sr atom), fcc Au and black P (measured enthalpies usually start from red P or else from white P, which lies higher).", "Our list of phases has no other structure of this formula, so none was compared.", "The gap in r²SCAN+rVV10 is typically 20 to 30% too narrow, by our tests.", "With spin–orbit coupling a gap in r²SCAN+rVV10 is usually too narrow, so it needn't be nearer the real one than the gap without."], "structure": {"cell": {"a": 9.293, "c": 9.204}, "sites": [["Sr", "8g", 0.069, 0.1896, 0.3162], ["Sr", "8g", 0.0746, 0.3327, 0.9431], ["Au", "2a", 0, 0, 0], ["P", "2c", 0, 0.5, 0.25], ["P", "8g", 0.1333, 0.2525, 0.6293]], "relaxed_in": "r²SCAN+rVV10", "before_relaxation": {"source": "a calculated one from the Alexandria database", "space_group": "I-4", "cell": {"a": 9.395, "c": 9.275}, "sites": [["Sr", "8g", 0.066, 0.1927, 0.3179], ["Sr", "8g", 0.074, 0.3314, 0.9403], ["Au", "2a", 0, 0, 0], ["P", "2c", 0, 0.5, 0.25], ["P", "8g", 0.1357, 0.2535, 0.6284]]}}, "values": {"formation_energy_eV_per_atom": -1.241, "energy_above_hull_meV_per_atom": 0, "cohesive_energy_eV_per_atom": 3.89, "band_gap_eV": 1.26, "gap_is_direct": false, "least_direct_gap_eV": 1.39, "density_g_per_cm3": 4.4, "volume_Å3_per_atom": 28.39, "magnetic_order": "none", "formation_energy_with_spin_orbit_eV_per_atom": -1.234, "band_gap_with_spin_orbit_eV": 1.05, "least_direct_gap_with_spin_orbit_eV": 1.18, "dimensions_of_bonding": 3, "is_polar": false, "nearest_neighbours_Å": {"Sr–P": 3.0, "Sr–Au": 3.21}, "neighbours": {"Sr1": "5 P at 3.00 to 3.49 Å and 1 Au at 3.46 Å", "Sr2": "5 P at 3.03 to 3.31 Å and 1 Au at 3.21 Å", "Au": "8 Sr (4 at 3.21 and 4 at 3.46 Å)", "P1": "8 Sr (4 at 3.02 and 4 at 3.30 Å)", "P2": "8 Sr at 3.00 to 3.49 Å"}, "shortest_distances_of_other_pairs_Å": {"Sr–Sr": 3.4}, "lowest_mixture_of_other_formulas": [{"formula": "Sr3P2", "space_group": "I-42d", "share_of_atoms": 0.893, "formation_energy_eV_per_atom": -1.271, "structure_is_from": "the Materials Project"}, {"formula": "SrAu2", "space_group": "Imma", "share_of_atoms": 0.107, "formation_energy_eV_per_atom": -0.754, "structure_is_from": "the Materials Project"}], "energy_above_that_mixture_meV_per_atom": -26}, "notes_on_the_results": {"notes": ["Through its 5 P, Sr1 shares faces with 2 Sr, edges with 8 Sr, and corners with 13 Sr (Sr–P–Sr 97 to 164°). Through its 5 P, Sr2 shares faces with 3 Sr, edges with 5 Sr, and corners with 16 Sr (Sr–P–Sr 92 to 164°). That count leaves out Au.", "The relaxed crystal is itself among the listed phases, one from Alexandria.", "No moments survive from a start with parallel spins.", "The band gap is indirect, from a point near k = (0.29, 0.01, 0) to the zone-boundary point k = (0.5, 0, 0.5). The least direct gap lies at the zone-boundary point k = (0.5, 0, 0.5). Here k is in the reciprocal axes of the conventional cell."], "on_the_method": {"known_error": "On compounds with a large volume per atom in our tests, it missed measured formation enthalpies by 0.06 eV per atom and volumes by 1.7% on average. Its competing phases and elements may have used any of our builds. Put on one zero, their energies agreed within 0.13 meV per atom in nine of ten, but about one magnetic run in fifty ended in another state."}}, "run_times": {"relaxation_and_ground_state": ["The learned potential PET-MAD, first guess at the structure, which DFT may not use (14 atoms): 11 s on 4 vCPUs (Intel Xeon).", "r²SCAN+rVV10 single point, 3 runs (14 atoms): from 11 s (3×3×3 k-mesh) to 23 s (96 k-points) on 4 vCPUs (AMD EPYC), summing to 46 s.", "r²SCAN+rVV10 relaxation (14 atoms, 3×3×3 k-mesh, 4 steps): 9 s on 16 vCPUs (AMD EPYC).", "r²SCAN+rVV10 single point with band energies, 2 runs (14 atoms, 3×3×3 k-mesh): 12 s (bands at 48 k-points) and 15 s (bands at 59 k-points) on 16 vCPUs (AMD EPYC).", "r²SCAN+rVV10 single point with band energies (14 atoms, 3×3×3 k-mesh, bands at 17 k-points): 24 s on 4 vCPUs (AMD EPYC).", "r²SCAN+rVV10+SOC single point with band energies, 2 runs (14 atoms, 3×3×3 k-mesh): 12 s (with a search for the band edges over many further k-points) and 16 s (bands at 11 k-points) on 16 vCPUs (AMD EPYC).", "Together these used 22 vCPU-minutes."]}}